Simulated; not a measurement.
{"material": "amorphous SiO₂/largely crystalline HfO₂ with an oxide layer of 75% Ga and 25% W", "family": "dipole layers between amorphous silica and largely crystalline hafnia", "design": {"dopant": "W", "codopant": "Ga", "share": 75}, "added_cations_1e14_per_cm2": {"Ga": 5.44, "W": 1.81}, "method": "Learned potentials made this structure. NEP89 quenched the two films, and PET-MAD relaxed them, and then, with every mass set to 25 u, melted the middle of the stack at 5000 K, held it at 3200 K for 4.5 ps, cooled it to 1400 K in 9 ps and then to 100 K, and relaxed it. r²SCAN at 500 eV (PAW, Γ point, dipole correction) then relaxed it for up to 12 steps, towards 0.12 eV/Å. Atoms tagged 0 stayed where the potentials put them, and those tagged 2 moved as one body. The undoped stacks' and crystalline oxides' values were calculated beforehand in the DFT code, with the same PAW files. A threshold shift is the vacuum step of a blank, which is the same stack with a layer of HfO₂, less this stack's.", "check_against_measurements": "This method missed its check: for six elements, differences between mean shifts were 0.32 V off, where 0.25 was allowed and predicting no change gives 0.44. That supports a large change's direction, and not its size. The other quantities are unchecked. No measured shift was compared for Ga. No measured shift was compared for W.", "limits": "There is no silicon channel, gate metal or fixed charge, and the layer was put at the interface by hand. The potentials have no explicit long-range electrostatics. PET-MAD's energies favour large dipoles more than r²SCAN's do, so it probably exaggerates differences between layers. The slab's free faces can set its gap. The melt's height is fixed by an assumed volume for each oxide, which the added thickness mostly repeats.", "note": "This is one small glass. Its step scatters from glass to glass by 0.6 to 1.2 V, depending on the layer, so only the mean of many is a prediction. A state's shares are as the DFT code divides it among the atoms, and another division would give other shares.", "zero_of_the_shifts": "The blank only adds HfO₂ to HfO₂, which should shift nothing, yet its vacuum step lies 0.26 ± 0.05 V from that of the stack with no layer, for an unknown cause. So the zero of these shifts is unsure by about that much, and those from the blank were mostly more negative than the measured ones.", "threshold_shift_of_all_cells_V": {"mean": 0.185, "standard_error": 0.071, "cells": 127, "mean_from_the_stack_with_no_layer": 0.453}, "r2SCAN": {"vacuum_step_hafnia_less_silica_eV": -1.468, "slab_gap_eV": 3.687, "highest_filled_state_shares": {"O": 0.95, "Si": 0.0, "Hf": 0.03, "Ga": 0.01, "W": 0.0}, "lowest_empty_state_shares": {"O": 0.44, "Si": 0.01, "Hf": 0.08, "Ga": 0.08, "W": 0.39}, "threshold_shift_V": 0.921, "largest_force_left_eV_per_angstrom": 0.07, "dopants": {"Ga": {"effective_coordination_number": 4.21, "oxygen_bond_angstrom": 1.892, "share_of_its_oxygens_on_Si": 0.26, "share_of_its_oxygens_on_Hf": 0.57}, "W": {"effective_coordination_number": 3.93, "oxygen_bond_angstrom": 1.795, "share_of_its_oxygens_on_Si": 0.22, "share_of_its_oxygens_on_Hf": 0.33}}, "Si_O_Si_bridges": 43, "oxygens_on_one_Si": 10, "O_O_bonds": 0}, "structure_from_the_learned_potentials": {"cell_angstrom": [10.5, 10.5, 29.0], "elements": "O O Si Si O O O O O Si O O O Si Si Si O O Si O Si O O Si O Si O Si O O O O O O O Si Si O Si O Si Si Si O O O Si Si O Si O O O O Si O O Si O O O O O O Si O O O O O Si O Hf O O O O Hf Hf Hf O O O O O Hf O Hf O Hf O O O O Hf Hf O O Hf O O O Hf Hf Hf O O O O Hf O O Hf O O Hf Hf O O O O O O O O Hf O Hf O O O O Hf O O O Hf Hf O Hf O O Hf O O O Ga O O Ga Ga O O O W O Ga O O O W O O O Ga O Ga", "tags": "01011100010100111110101100111011011000000010000101000001101110110101001122121222111121212111222212121112122211222112112212211112111212212221121211111111111111111111111", "positions_angstrom": [[4.548, 9.423, 6.195], [9.855, 3.433, 9.286], [1.286, 8.733, 8.804], [0.69, 2.55, 9.67], [2.049, 4.962, 12.666], [3.48, 0.845, 10.4], [8.358, 1.677, 8.365], [8.595, 7.397, 7.658], [8.01, 4.345, 7.47], [4.798, 6.701, 10.077], [7.079, 8.586, 5.705], [0.895, 1.377, 10.808], [4.397, 6.359, 8.582], [4.321, 5.8, 7.085], [5.96, 8.705, 11.645], [3.647, 9.99, 13.392], [8.985, 9.009, 9.747], [7.435, 4.912, 12.026], [7.384, 6.224, 11.086], [0.946, 1.65, 8.347], [9.341, 7.539, 9.104], [2.76, 8.645, 8.116], [5.932, 1.174, 9.577], [3.673, 2.477, 13.674], [8.089, 6.135, 5.479], [7.242, 4.876, 6.126], [6.899, 7.422, 12.072], [4.479, 1.913, 9.701], [7.09, 9.829, 11.477], [6.336, 0.711, 5.223], [5.228, 8.267, 10.254], [2.485, 2.479, 12.564], [6.229, 2.314, 7.262], [9.559, 6.252, 13.396], [0.097, 8.415, 14.816], [0.662, 1.818, 6.736], [0.393, 9.435, 6.129], [3.767, 2.085, 8.197], [6.037, 2.273, 5.665], [2.039, 2.406, 6.16], [8.977, 3.139, 7.934], [6.831, 1.205, 8.263], [2.08, 0.279, 10.968], [0.237, 0.528, 5.83], [6.647, 10.227, 7.642], [4.456, 2.57, 5.524], [3.451, 2.866, 6.779], [8.677, 9.805, 11.137], [1.895, 8.942, 5.687], [1.501, 3.624, 11.975], [9.952, 2.892, 6.651], [6.951, 3.549, 5.153], [3.434, 4.455, 7.062], [9.718, 8.455, 5.536], [8.378, 7.651, 6.071], [4.92, 3.165, 10.643], [1.688, 3.667, 10.324], [3.227, 8.516, 6.542], [9.003, 0.854, 11.132], [1.828, 7.387, 12.873], [2.332, 10.192, 12.444], [3.613, 6.975, 6.215], [3.774, 6.384, 11.298], [6.161, 5.823, 10.137], [6.135, 9.835, 6.144], [8.726, 6.497, 10.211], [0.512, 7.299, 8.98], [2.173, 8.477, 17.957], [0.296, 9.447, 7.742], [5.799, 5.492, 6.519], [3.053, 6.214, 12.764], [1.498, 9.475, 10.19], [1.371, 0.108, 22.317], [5.206, 8.862, 21.838], [4.923, 7.088, 16.663], [0.003, 0.112, 23.79], [7.268, 9.022, 18.229], [9.208, 1.857, 23.417], [1.37, 7.108, 22.316], [9.208, 8.856, 23.42], [4.979, 4.148, 16.488], [10.265, 1.35, 16.663], [5.186, 1.719, 17.395], [9.89, 6.529, 16.841], [5.251, 7.111, 23.796], [6.145, 3.353, 18.094], [8.063, 0.107, 23.846], [3.044, 5.2, 19.741], [2.483, 1.858, 22.033], [8.255, 5.48, 19.856], [7.714, 0.744, 15.938], [3.134, 9.206, 14.686], [0.004, 7.111, 23.791], [8.063, 3.608, 23.844], [3.955, 8.856, 23.421], [6.62, 7.108, 22.322], [7.1, 5.551, 18.104], [10.456, 5.364, 21.833], [1.079, 0.45, 18.25], [7.731, 1.858, 22.034], [4.879, 3.522, 13.408], [4.062, 6.194, 14.004], [8.524, 5.14, 16.559], [1.37, 3.608, 22.316], [3.076, 8.691, 19.841], [8.062, 7.107, 23.847], [5.251, 0.11, 23.795], [7.732, 5.359, 22.033], [8.139, 0.063, 20.501], [5.779, 7.523, 18.415], [7.734, 8.857, 22.034], [5.252, 3.61, 23.796], [3.955, 5.357, 23.422], [4.823, 9.109, 12.688], [7.242, 3.635, 20.126], [3.956, 1.857, 23.423], [3.73, 9.185, 16.547], [7.066, 7.171, 20.162], [10.456, 8.862, 21.834], [5.205, 5.363, 21.839], [1.742, 7.146, 20.202], [0.003, 3.609, 23.789], [2.81, 3.609, 23.844], [1.713, 5.409, 18.233], [10.21, 9.321, 18.544], [8.518, 1.893, 19.988], [1.602, 3.834, 20.303], [6.62, 0.107, 22.323], [4.619, 9.184, 18.656], [10.279, 1.801, 19.172], [7.828, 3.203, 16.807], [2.811, 0.108, 23.845], [0.612, 7.158, 18.272], [10.456, 1.863, 21.831], [2.484, 8.858, 22.03], [2.767, 0.446, 17.048], [9.207, 5.358, 23.418], [6.619, 3.608, 22.322], [5.204, 1.863, 21.838], [3.47, 2.57, 16.921], [9.586, 6.983, 19.633], [2.81, 7.108, 23.843], [8.623, 8.835, 19.682], [2.483, 5.358, 22.032], [4.303, 3.875, 18.954], [9.603, 8.949, 12.246], [6.093, 3.389, 12.067], [9.469, 4.404, 18.616], [7.148, 5.513, 15.055], [9.229, 2.068, 12.424], [5.17, 5.653, 15.407], [1.754, 2.528, 17.889], [4.274, 0.959, 13.674], [9.603, 1.344, 14.08], [0.052, 7.728, 13.273], [10.408, 3.46, 12.281], [0.619, 3.605, 18.794], [9.35, 3.896, 15.05], [4.264, 6.859, 19.605], [1.938, 10.402, 20.012], [8.978, 1.945, 15.657], [5.478, 9.804, 16.218], [7.208, 1.508, 18.601], [7.62, 2.803, 13.051], [8.288, 4.658, 13.67], [2.954, 2.781, 15.08], [6.525, 0.232, 17.343]]}, "structure_after_r2SCAN": {"cell_angstrom": [10.5, 10.5, 29.0], "elements": "O O Si Si O O O O O Si O O O Si Si Si O O Si O Si O O Si O Si O Si O O O O O O O Si Si O Si O Si Si Si O O O Si Si O Si O O O O Si O O Si O O O O O O Si O O O O O Si O Hf O O O O Hf Hf Hf O O O O O Hf O Hf O Hf O O O O Hf Hf O O Hf O O O Hf Hf Hf O O O O Hf O O Hf O O Hf Hf O O O O O O O O Hf O Hf O O O O Hf O O O Hf Hf O Hf O O Hf O O O Ga O O Ga Ga O O O W O Ga O O O W O O O Ga O Ga", "tags": "01011100010100111110101100111011011000000010000101000001101110110101001122121222111121212111222212121112122211222112112212211112111212212221121211111111111111111111111", "positions_angstrom": [[4.548, 9.423, 6.195], [9.855, 3.425, 9.288], [1.286, 8.733, 8.804], [0.69, 2.541, 9.672], [2.069, 4.918, 12.668], [3.488, 0.82, 10.378], [8.358, 1.677, 8.365], [8.595, 7.397, 7.658], [8.01, 4.345, 7.47], [4.811, 6.673, 10.077], [7.079, 8.586, 5.705], [0.91, 1.365, 10.807], [4.397, 6.359, 8.582], [4.321, 5.8, 7.085], [5.988, 8.653, 11.657], [3.672, 9.946, 13.374], [8.977, 8.976, 9.753], [7.463, 4.855, 11.999], [7.398, 6.17, 11.066], [0.946, 1.65, 8.347], [9.345, 7.518, 9.103], [2.76, 8.645, 8.116], [5.938, 1.173, 9.579], [3.711, 2.424, 13.65], [8.089, 6.135, 5.479], [7.242, 4.876, 6.126], [6.914, 7.356, 12.067], [4.48, 1.903, 9.698], [7.115, 9.78, 11.513], [6.336, 0.711, 5.223], [5.265, 8.231, 10.256], [2.526, 2.445, 12.538], [6.229, 2.314, 7.262], [9.584, 6.191, 13.399], [0.097, 8.348, 14.854], [0.662, 1.818, 6.736], [0.393, 9.435, 6.129], [3.767, 2.085, 8.197], [6.037, 2.273, 5.665], [2.039, 2.406, 6.16], [8.977, 3.139, 7.934], [6.831, 1.205, 8.263], [2.094, 0.264, 10.962], [0.237, 0.528, 5.83], [6.647, 10.227, 7.642], [4.456, 2.57, 5.524], [3.451, 2.866, 6.779], [8.696, 9.756, 11.151], [1.895, 8.942, 5.687], [1.523, 3.586, 11.972], [9.952, 2.892, 6.651], [6.951, 3.549, 5.153], [3.434, 4.455, 7.062], [9.718, 8.455, 5.536], [8.378, 7.651, 6.071], [4.921, 3.149, 10.65], [1.695, 3.651, 10.322], [3.227, 8.516, 6.542], [9.031, 0.802, 11.132], [1.825, 7.339, 12.872], [2.358, 10.159, 12.43], [3.613, 6.975, 6.215], [3.789, 6.355, 11.301], [6.165, 5.78, 10.124], [6.135, 9.835, 6.144], [8.735, 6.452, 10.19], [0.512, 7.299, 8.98], [2.208, 8.346, 17.915], [0.296, 9.447, 7.742], [5.799, 5.492, 6.519], [3.064, 6.174, 12.762], [1.491, 9.467, 10.19], [1.328, 0.009, 22.274], [5.162, 8.764, 21.795], [4.937, 6.995, 16.647], [-0.041, 0.013, 23.747], [7.271, 8.937, 18.233], [9.165, 1.759, 23.375], [1.327, 7.009, 22.273], [9.165, 8.758, 23.377], [5.012, 4.055, 16.468], [10.245, 1.256, 16.652], [5.209, 1.624, 17.4], [9.907, 6.416, 16.808], [5.208, 7.012, 23.753], [6.161, 3.252, 18.086], [8.019, 0.009, 23.803], [3.035, 5.104, 19.718], [2.439, 1.759, 21.991], [8.258, 5.389, 19.831], [7.702, 0.655, 15.917], [3.144, 9.173, 14.668], [-0.04, 7.012, 23.748], [8.019, 3.51, 23.802], [3.912, 8.758, 23.378], [6.576, 7.01, 22.28], [7.111, 5.472, 18.076], [10.412, 5.265, 21.79], [1.086, 0.372, 18.217], [7.687, 1.76, 21.991], [4.913, 3.479, 13.406], [4.064, 6.142, 14.01], [8.527, 5.054, 16.531], [1.327, 3.51, 22.274], [3.073, 8.59, 19.803], [8.019, 7.008, 23.804], [5.208, 0.011, 23.752], [7.688, 5.26, 21.99], [8.27, -0.03, 20.497], [5.787, 7.419, 18.405], [7.69, 8.759, 21.991], [5.208, 3.511, 23.754], [3.911, 5.259, 23.38], [4.841, 9.041, 12.694], [7.248, 3.541, 20.096], [3.912, 1.758, 23.38], [3.745, 9.09, 16.524], [7.063, 7.071, 20.137], [10.413, 8.764, 21.791], [5.161, 5.264, 21.796], [1.732, 7.046, 20.168], [-0.041, 3.511, 23.746], [2.767, 3.51, 23.802], [1.717, 5.31, 18.204], [10.232, 9.21, 18.496], [8.56, 1.805, 19.974], [1.592, 3.728, 20.266], [6.577, 0.008, 22.28], [4.631, 9.082, 18.645], [10.316, 1.715, 19.148], [7.838, 3.109, 16.799], [2.767, 0.009, 23.802], [0.619, 7.067, 18.229], [10.412, 1.764, 21.789], [2.441, 8.76, 21.987], [2.793, 0.354, 17.05], [9.164, 5.259, 23.376], [6.576, 3.51, 22.28], [5.161, 1.765, 21.796], [3.493, 2.476, 16.903], [9.589, 6.884, 19.59], [2.766, 7.009, 23.801], [8.655, 8.743, 19.651], [2.44, 5.26, 21.989], [4.302, 3.788, 18.924], [9.629, 8.887, 12.246], [6.119, 3.337, 12.058], [9.473, 4.304, 18.599], [7.153, 5.436, 15.023], [9.262, 2.01, 12.425], [5.19, 5.564, 15.386], [1.764, 2.443, 17.835], [4.32, 0.911, 13.628], [9.617, 1.262, 14.068], [0.058, 7.679, 13.3], [10.436, 3.408, 12.289], [0.635, 3.528, 18.731], [9.352, 3.811, 15.038], [4.259, 6.758, 19.579], [1.927, 10.298, 19.977], [8.964, 1.855, 15.64], [5.49, 9.715, 16.203], [7.242, 1.389, 18.606], [7.644, 2.748, 13.044], [8.301, 4.589, 13.649], [2.989, 2.693, 15.06], [6.533, 0.132, 17.344]]}, "run_times": ["melt and quench of 2 cells with the learned potential PET-MAD, 64 runs (167 atoms): 2,090 to 6,713 s each on 4 vCPUs (AMD EPYC, Intel Xeon).", "r²SCAN relaxation, 127 runs (167 atoms): 114 to 1,337 s each on 16 vCPUs (AMD EPYC, Intel Xeon).", "HSE06 single point, 4 runs (167 atoms): 432 to 1,443 s each on 16 vCPUs (AMD EPYC, Intel Xeon)."]}